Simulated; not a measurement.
{"formula": "KAg2AlF6", "space_group": "R-3", "property": "electric field gradients and quadrupole couplings", "method": {"name": "r²SCAN", "program": "dft", "known_error": "In our tests on 74 crystals, 83 quadrupole couplings of various elements lay typically 10% from the measured ones, and within 25% four times in five, though small ones can be far off."}, "notes": ["The gradients are for atoms at rest. Vzz is the tensor's principal value of largest size. A coupling is the size of eQVzz/h, for the isotope's tabulated quadrupole moment Q (Stone, IAEA, INDC(NDS)-0833, 2021).", "The remaining notes are on the crystal's structure and ground state.", "r²SCAN puts Cu's and Ag's filled d levels too high, so such a compound's gap is typically 1 to 2 eV too narrow, and can close."], "values": {"sites": {"K": {"Vzz_1e21_V_per_m2": 1.58, "asymmetry": 0.0, "isotope": "39K", "quadrupole_coupling_size_MHz": 2.3, "highest_NQR_line_MHz": 1.15}, "Ag": {"Vzz_1e21_V_per_m2": 6.23, "asymmetry": 0.0}, "Al": {"Vzz_1e21_V_per_m2": 0.016, "asymmetry": 0.0, "Vzz_axis": "along c", "isotope": "27Al", "quadrupole_coupling_size_MHz": 0.056, "highest_NQR_line_MHz": 0.017}, "F": {"Vzz_1e21_V_per_m2": 6.04, "asymmetry": 0.29}}}, "structure": {"cell": {"a": 5.965, "c": 13.937}, "sites": [["K", "3a", 0, 0, 0], ["Ag", "6c", 0, 0, 0.2626], ["Al", "3b", 0, 0, 0.5], ["F", "18f", 0.0112, 0.2535, 0.5753]], "relaxed_in": "r²SCAN", "starting_structure": "a calculated one from the Alexandria database"}, "ground_state": {"method": "r²SCAN", "program": "dft", "energy_above_hull_meV_per_atom": 25, "magnetic_order": "none"}, "notes_on_the_results": {"notes": ["By Löwdin's projections, Al's p orbital along the axis of Vzz holds 0.39 electrons, and the two across it 0.38 each on average. These counts move charge from anions to cations, so they compare only between sites with like neighbours, and to about 0.03 electron. In our tests an imbalance of under 0.2 electron followed the gradient poorly."]}, "run_times": {"this_property": ["r²SCAN single point with electric field gradients (10 atoms, 7×7×7 k-mesh): 16 s on 4 vCPUs (Intel Xeon).", "r²SCAN single point (10 atoms, 7×7×7 k-mesh): 20 s on 4 vCPUs (Intel Xeon).", "Together these used 2.4 vCPU-minutes."]}}